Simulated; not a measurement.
{"formula": "Sc4AgS2", "space_group": "Cmcm", "property": "plasma frequency and Fermi velocity", "method": {"name": "r²SCAN", "program": "The DFT code and BoltzTraP2 26.3.1", "known_error": "In our tests on 28 metals, its plasma frequencies missed the measured ones by 13% in the median and were mostly too high, most of all in the magnets Fe and FeSn, at 1.7 and 2.6 times the measured."}, "notes": ["BoltzTraP2 interpolated the bands from 363 irreducible k-points. The sums over the Fermi surface are at 300 K, without spin–orbit coupling. The plasma frequency is Drude's, unscreened. All electrons are taken to have one mean free path λ, which isn't calculated. Correlations that make electrons heavier are left out."], "values": {"plasma_frequency_eV": 2.25, "rms_fermi_velocity_1e5_m_per_s": 2.82, "resistivity_times_mean_free_path_1e-16_ohm_m2": 30.4, "lowest_plasma_frequency_eV": 1.61, "highest_plasma_frequency_eV": 3.08, "resistivity_times_mean_free_path_along_best_axis_1e-16_ohm_m2": 18.5, "resistivity_times_mean_free_path_along_worst_axis_1e-16_ohm_m2": 50.4}, "structure": {"cell": {"a": 3.64, "b": 12.046, "c": 12.709}, "sites": [["Sc", "4a", 0, 0, 0], ["Sc", "4c", 0, 0.4311, 0.25], ["Sc", "8f", 0, 0.2708, 0.62], ["Ag", "4c", 0, 0.1091, 0.25], ["S", "8f", 0, 0.3637, 0.0591]], "relaxed_in": "r²SCAN", "starting_structure": "a calculated one from the Alexandria database"}, "ground_state": {"method": "r²SCAN", "program": "dft", "energy_above_hull_meV_per_atom": 7, "magnetic_order": "none"}, "notes_on_the_results": {"notes": ["The plasma frequency is 3.08 eV along a, 1.77 along c and 1.61 along b, with a root mean square of 2.25. On their own k-mesh, these sums have 0.48 states per eV and atom at the Fermi level.", "The resistivity times λ is 18.5 × 10⁻¹⁶ Ω m² along a, 40.4 along c and 50.4 along b, with a harmonic mean of 30.4."]}, "run_times": {"this_property": ["r²SCAN single point with band energies, 5 runs (14 atoms, 225 k-points): from 13 s (bands at 68 k-points) to 26 s (bands at 320 k-points) on 16 vCPUs (AMD EPYC), summing to 1.7 min.", "BoltzTraP2, band interpolation and Boltzmann transport, 3 runs (14 atoms, 8 bands): from 3 s (68 irreducible k-points) to 4 s (363 irreducible k-points) on 4 vCPUs (AMD EPYC), summing to 11 s.", "Together these used 28 vCPU-minutes."]}}